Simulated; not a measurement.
{"formula": "Sc2Zr4N3S3", "space_group": "C2/c", "property": "orbital make-up of the electronic states", "method": {"name": "r²SCAN, with Löwdin's projections of the states", "program": "our DFT code", "known_error": "In our tests on 61 crystals, our DFT code and VASP agreed within 0.05 eV on a centre and 1 point on a share nine times in ten, but another choice of orbitals often changes a share by 10 to 60% of itself, and typically moves a centre by 0.1 eV, or by 0.3 for an early metal's d and 0.7 for a metal's p."}, "notes": ["Our DFT code projects the states on free atoms' orbitals, made orthogonal by Löwdin's method, and our own script averages over energy, so counts and shares are approximate.", "A shell's centre is the mean energy of the middle 80% of its filled states, over all its element's atoms, and its marks are the means around their 10% and 90% points. Its count includes its share of the bonds, so a formally empty shell has one too.", "What a shell has below the lowest energy that is counted, as in the 2s bands of N, O and F, is left out, so its count can be short.", "Energies are from the Fermi level, and states are counted down to −12 eV. A shell may have gaps between its marks, so its centre is a mean and needn't be a level. Weight in a distant band can pull a mark far out, and the centre too.", "Densities of states are of both spins, and are converged to about 5%, except beside narrow peaks and in dips. Those at the Fermi level are averaged over about 0.1 eV, so beside a steep edge they take in its tail.", "The rest of the states lies in shells that aren't named, such as most elements' outer s, or in no orbital, as between the atoms. Most metals' empty p shells aren't projected on, so their neighbours' counts and shares take in part of that weight.", "The d shell of Sc is wide enough to take in part of the neighbours' states, so its weight in the filled states and at the Fermi level can be too high."], "structure": {"cell": {"a": 10.133, "b": 5.866, "c": 12.369, "beta": 105.79}, "sites": [["Sc", "8f", 0.0489, 0.0824, 0.8998], ["Zr", "8f", 0.1153, 0.4172, 0.0976], ["Zr", "8f", 0.2175, 0.4164, 0.4025], ["N", "4c", 0.25, 0.25, 0], ["N", "8f", 0.0807, 0.2408, 0.5002], ["S", "4e", 0, 0.5853, 0.25], ["S", "8f", 0.1658, 0.0831, 0.2499]], "relaxed_in": "r²SCAN", "starting_structure": "a calculated one from the Open Quantum Materials Database"}, "values": {"filled_shells": {"Sc 3d": {"electrons_per_atom": 1.7, "centre_eV": -3.68, "lower_mark_eV": -6.4, "upper_mark_eV": -0.6}, "Zr 4d": {"electrons_per_atom": 2.7, "centre_eV": -3.66, "lower_mark_eV": -6.6, "upper_mark_eV": -0.7}, "N 2p": {"electrons_per_atom": 4.1, "centre_eV": -5.28, "lower_mark_eV": -6.5, "upper_mark_eV": -4.5}, "S 3p": {"electrons_per_atom": 4.7, "centre_eV": -5.41, "lower_mark_eV": -7.1, "upper_mark_eV": -3.6}}, "states_at_the_fermi_level_per_eV_per_atom": 0.37, "mean_states_per_eV_per_atom_in_ranges_from_the_fermi_level": {"−1.5 to 0 eV": 0.25, "−0.3 to 0 eV": 0.25, "0 to 0.3 eV": 0.44, "0 to 1.5 eV": 0.53}, "shares_at_the_fermi_level_percent": {"Zr 4d": 63, "Sc 3d": 25, "N 2p": 4, "S 3p": 3, "the rest": 5}, "states_at_the_fermi_level_per_eV_per_atom_of_its_element": {"Sc 3d": 0.55, "Zr 4d": 0.7, "N 2p": 0.059, "S 3p": 0.05}}, "ground_state": {"method": "r²SCAN", "program": "our DFT code", "energy_above_hull_meV_per_atom": 57, "magnetic_order": "none"}, "notes_on_the_results": {"notes": ["Within 1.5 eV of the Fermi level the density of states, per eV and atom and averaged over about 0.1 eV, is highest (0.87) at +1.35 eV. Within 1.5 eV of the Fermi level it is lowest (0.13) at −0.50 eV."]}, "run_times": {"this_property": ["Our DFT code, r²SCAN single point with density of states (24 atoms, 147 k-points, 1,014-point k-mesh for the density of states): 2.6 min on 16 vCPUs (Intel Xeon)."]}}